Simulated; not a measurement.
{"formula": "V5B6", "space_group": "Cmmm", "property": "relaxed structure and formation energy", "method": {"name": "r²SCAN", "program": "dft", "known_error": "On alloys and other crystals with few anions or none in our tests, it missed measured formation enthalpies by 0.05 eV per atom and volumes by 1.5% on average. Its competing phases and elements may have used one too. Put on one zero, their energies agreed within 0.13 meV per atom in nine of ten, but about one magnetic run in fifty ended in another state."}, "notes": ["A learned potential took the relaxation's first steps, and DFT finished it. No distortion of lower symmetry was looked for, except any that an order of spins or orbitals brings, so the crystal may be unstable against one.", "The hull is built from a list of measured and predicted phases of these elements, in the same method. Most of those were relaxed by a learned potential and then loosely by DFT, which in a few left the potential's cell as it was.", "In our tests the cohesive energies of 22 transition metals missed by 0.4 eV per atom on average, and a compound carries its elements' errors in proportion.", "The states at the Fermi level are averaged over about 0.1 eV.", "A label such as V1 counts that element's sites, in the structure's order.", "The formation energy is relative to bcc V and α-rhombohedral B.", "Our list of phases has no other structure of this formula, so none was compared.", "The relaxed crystal is itself among the listed phases, one from the Materials Project."], "values": {"formation_energy_eV_per_atom": -0.891, "energy_above_hull_meV_per_atom": 4, "cohesive_energy_eV_per_atom": 6.39, "band_gap_eV": 0.0, "states_at_fermi_level_per_eV_per_atom": 0.34, "unenhanced_sommerfeld_coefficient_mJ_per_K2_per_mol_of_atoms": 0.81, "density_g_per_cm3": 5.59, "volume_Å3_per_atom": 8.63, "magnetic_order": "none", "dimensions_of_bonding": 3, "is_polar": false, "nearest_neighbours_Å": {"B–B": 1.73, "V–B": 2.2}, "neighbours": {"V1": "12 B (8 at 2.29 and 4 at 2.35 Å) and 8 V (4 at 2.88, 2 at 2.96 and 2 at 3.03 Å)", "V2": "7 B (2 at 2.20, 4 at 2.22 and 1 at 2.31 Å) and 10 V at 2.68 to 3.03 Å", "V3": "7 B (4 at 2.22, 2 at 2.27 and 1 at 2.31 Å) and 10 V at 2.68 to 3.03 Å", "B1": "2 B at 1.80 Å (111° apart) and 7 V (4 at 2.22, 2 at 2.27 and 1 at 2.31 Å)", "B2": "2 B at 1.75 Å (116° apart) and 7 V (4 at 2.22, 1 at 2.31 and 2 at 2.35 Å)", "B3": "3 B (1 at 1.73 and 2 at 1.75 Å) and 6 V (2 at 2.20 and 4 at 2.29 Å)"}, "lowest_mixture_of_other_formulas": [{"formula": "V3B4", "space_group": "P-4m2", "share_of_atoms": 0.636, "formation_energy_eV_per_atom": -0.882, "structure_is_from": "our own calculations"}, {"formula": "VB", "space_group": "Cmcm", "share_of_atoms": 0.364, "formation_energy_eV_per_atom": -0.917, "structure_is_from": "the Materials Project"}], "energy_above_that_mixture_meV_per_atom": 4}, "structure": {"cell": {"a": 2.965, "b": 21.134, "c": 3.03}, "sites": [["V", "2a", 0, 0, 0], ["V", "4i", 0, 0.3834, 0], ["V", "4j", 0, 0.1943, 0.5], ["B", "4i", 0, 0.274, 0], ["B", "4j", 0, 0.085, 0.5], ["B", "4j", 0, 0.4592, 0.5]], "relaxed_in": "r²SCAN", "before_relaxation": {"source": "a calculated one from the Materials Project", "space_group": "Cmmm", "cell": {"a": 2.968, "b": 21.159, "c": 3.034}, "sites": [["V", "2a", 0, 0, 0], ["V", "4i", 0, 0.3832, 0], ["V", "4j", 0, 0.1943, 0.5], ["B", "4i", 0, 0.2739, 0], ["B", "4j", 0, 0.085, 0.5], ["B", "4j", 0, 0.4592, 0.5]]}}, "notes_on_the_results": {"notes": ["No lower state came from starting with parallel or opposed spins."]}, "run_times": {"relaxation_and_ground_state": ["The learned potential PET-OMat, first guess at the structure, which DFT may not use (11 atoms): 8 s on 4 vCPUs (Intel Xeon).", "r²SCAN single point, 10 runs: from 9 s (11 atoms, 480 k-points, light settings) to 45 s (22 atoms, 240 k-points, spin-polarised, light settings) on 4 vCPUs, summing to 3.6 min.", "r²SCAN relaxation, 2 runs (11 atoms): 18 s (1,040 k-points, 4 steps) and 41 s (560 k-points, 6 steps) on 4 vCPUs.", "r²SCAN single point with band energies (11 atoms, 585 k-points, bands at 496 k-points): 24 s on 4 vCPUs (Intel Xeon 6975P-C).", "Together these used 20 vCPU-minutes."]}}